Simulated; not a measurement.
{"formula": "NH4Fe(HCO2)Cl2", "space_group": "C2/c", "property": "relaxed structure and formation energy", "method": {"name": "r²SCAN+U+rVV10 (U = 2.5 eV on Fe)", "program": "dft", "known_error": "On molecular and organic crystals with hydrogen in our tests, none with a Hubbard U, it put 14 formation energies 0.1 eV per atom below their measured enthalpies, and made volumes 5% too small, on average. Its competing phases and elements may have used any of our builds. Put on one zero, their energies agreed within 0.13 meV per atom in nine of ten, but about one magnetic run in fifty ended in another state."}, "notes": ["The hull is built from a list of measured and predicted phases of these elements, in the same method. Most of those were relaxed by a learned potential and then loosely by DFT, which in a few left the potential's cell as it was.", "The energies of the metals with a U, and of O₂, F₂ and Cl₂, each have a shift that is fitted to measured formation enthalpies.", "The formation energy leaves out zero-point energy, which matters with so much hydrogen, and in our tests those of compounds rich in N–H bonds lay 0.06 to 0.19 eV per atom below their measured enthalpies.", "An organic compound can lie far above the hull and still keep, since its bonds change only over high barriers.", "A label such as H1 counts that element's sites, in the structure's order.", "Our list of phases has no other structure of this formula, so none was compared.", "In our tests on oxides, the gap in r²SCAN with a U missed measured ones by 0.5 eV on average, and was about as often too wide as too narrow.", "r²SCAN+U+rVV10 can choose the wrong magnetic order, or give one to a crystal that really has none."], "caution": "Some of these results are doubtful; see the notes after them.", "values": {"formation_energy_eV_per_atom": -0.925, "energy_above_hull_meV_per_atom": 47, "band_gap_eV": 3.12, "gap_is_direct": true, "least_direct_gap_eV": 3.12, "density_g_per_cm3": 2.22, "volume_Å3_per_atom": 11.84, "magnetic_order": "ferromagnetic", "kind_of_order_is_decided_in_this_method": false, "net_moment_μB_per_formula_unit": 4.0, "dimensions_of_bonding": 1, "is_polar": false, "nearest_neighbours_Å": {"N–H": 1.03, "H–C": 1.1, "C–O": 1.26, "Fe–O": 2.08, "H–Cl": 2.4}, "neighbours": {"N": "4 H at 1.03 Å", "H1": "1 C at 1.10 Å", "H2": "1 N at 1.03 Å, facing 1 O at 1.83 Å (N–H···O 170°)", "H3": "1 N at 1.03 Å, facing 1 Cl at 2.40 Å (N–H···Cl 154°)", "Fe": "2 O at 2.08 Å (180° apart) and 4 Cl at 2.50 Å [FeO₂Cl₄ octahedron]", "C": "1 H at 1.10 Å and 2 O at 1.26 Å (O–C–O 126°)", "O": "1 C at 1.26 Å and 1 Fe at 2.08 Å (C–O–Fe 134°)", "Cl": "1 H at 2.40 Å (bonded to another atom) and 2 Fe at 2.50 Å (Fe–Cl–Fe 87°)"}, "shortest_distances_of_other_pairs_Å": {"Fe–Fe": 3.46}, "lowest_mixture_of_other_formulas": [{"formula": "NH4Cl", "space_group": "P-43m", "share_of_atoms": 0.375, "formation_energy_eV_per_atom": -0.687, "structure_is_from": "the Materials Project"}, {"formula": "FeCO3", "space_group": "C2/c", "share_of_atoms": 0.208, "formation_energy_eV_per_atom": -1.604, "structure_is_from": "the Materials Project"}, {"formula": "NH4FeCl3", "space_group": "P2_1", "share_of_atoms": 0.188, "formation_energy_eV_per_atom": -0.866, "structure_is_from": "OQMD"}, {"formula": "FeCl2·2H2O", "space_group": "C2/m", "share_of_atoms": 0.188, "formation_energy_eV_per_atom": -1.159, "structure_is_from": "the Materials Project"}, {"formula": "C", "share_of_atoms": 0.042}], "energy_above_that_mixture_meV_per_atom": 47}, "measured": ["Measured at 90 K: a = 7.888 Å, b = 11.156 Å, c = 6.920 Å and β = 108.07° (Greenfield et al., Inorganic Chemistry, 2014; COD 4337622). The relaxed volume is 1.8% smaller. In the measured cell, the relaxed fractional coordinates put every atom but H within 0.03 Å of its measured place, and every H within 0.19 Å. A measured place of H is often rough, above all where it was found with X-rays, which hardly see H and put it too near the atom that it is bonded to.", "Measured: volume 12.06 Å³/atom (90 K, diffraction)."], "structure": {"cell": {"a": 7.842, "b": 11.04, "c": 6.912, "beta": 108.2}, "sites": [["N", "4e", 0, 0.3291, 0.25], ["H", "4e", 0, 0.6693, 0.25], ["H", "8f", 0.0182, 0.2757, 0.3779], ["H", "8f", 0.1089, 0.3843, 0.2675], ["Fe", "4a", 0, 0, 0], ["C", "4e", 0, 0.7686, 0.25], ["O", "8f", 0.0071, 0.1799, 0.59], ["Cl", "8f", 0.2326, 0.0466, 0.3324]], "relaxed_in": "r²SCAN+U+rVV10 (U = 2.5 eV on Fe)", "before_relaxation": {"source": "a measured one from the Crystallography Open Database", "space_group": "C2/c", "cell": {"a": 7.888, "b": 11.156, "c": 6.92, "beta": 108.07}, "sites": [["N", "4e", 0, 0.3293, 0.25], ["H", "4e", 0, 0.686, 0.25], ["H", "8f", 0.012, 0.2845, 0.361], ["H", "8f", 0.096, 0.3742, 0.269], ["Fe", "4a", 0, 0, 0], ["C", "4e", 0, 0.7709, 0.25], ["O", "8f", 0.0065, 0.1783, 0.5895], ["Cl", "8f", 0.2305, 0.0466, 0.3315]]}}, "notes_on_the_results": {"notes": ["DFT reaches this structure both by itself and after a learned potential has taken the relaxation's first steps. No distortion of lower symmetry was looked for, except any that an order of spins or orbitals brings, so the crystal may be unstable against one.", "Another state ties with parallel spins, which are shown by convention.", "Through its 2 O and 4 Cl, Fe shares edges with 2 Fe. That count leaves out N and C.", "The strongest bonds, judged by their lengths, form chains and separate NH₄ groups, and the shortest contact between those is H–O at 1.83 Å. Between atoms other than H it is N–O at 2.86 Å.", "The formation energy is relative to N₂ molecules, H₂ molecules, Fe's fitted energy, graphite, O₂'s fitted energy and Cl₂'s fitted energy.", "The relaxed crystal is itself among the listed phases, and the Materials Project or the COD lists a sample in its space group.", "The magnetic order is undecided, since the lowest states are too close to rank with confidence.", "Occupations of the d shells' natural orbitals, out of 1 for each spin, with U = 2.5 eV on Fe: Fe, majority 1.00 × 4, 0.99 and minority 0.99, 0.13, 0.09, 0.03 × 2.", "The electrons with a U may settle in several states, and this is the lowest that a search found in this cell.", "The band gap is direct, at Γ. Both edges of the gap belong to the minority spin."]}, "run_times": {"relaxation_and_ground_state": ["The learned potential PET-OMat, first guess at the structure, which DFT may not use (24 atoms): 16 s on 4 vCPUs (AMD EPYC).", "r²SCAN+U+rVV10 single point, 17 runs (spin-polarised): from 7 s (24 atoms, 3×3×3 k-mesh, light settings) to 24 s (48 atoms, 21 k-points, light settings) on 16 vCPUs (AMD EPYC), summing to 4.0 min.", "r²SCAN+U+rVV10 single point (24 atoms, 36 k-points, light settings): 9 s on 4 vCPUs (AMD EPYC).", "r²SCAN+U+rVV10 search for the lowest filling of the orbitals, 3 runs (24 atoms, 12 k-points, spin-polarised, light settings): 42 to 68 s each on 4 vCPUs (AMD EPYC), summing to 3.0 min.", "r²SCAN+U+rVV10 relaxation, 6 runs (spin-polarised): from 13 s (24 atoms, 36 k-points, 2 steps) to 46 s (48 atoms, 80 k-points, 2 steps) on 16 vCPUs (AMD EPYC), summing to 2.6 min.", "r²SCAN+U+rVV10 single point with band energies, 2 runs (24 atoms, 160 k-points, spin-polarised): 20 s (bands at 20 k-points) and 29 s (bands at 83 k-points) on 16 vCPUs (AMD EPYC).", "Together these used 2.2 vCPU-hours."]}}